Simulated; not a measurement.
{"series": "Ions by the loss of X from BH2X, in the gas", "what_changes": "the ligand X", "about": "These values are gathered from the members' own records, and the series may have further members that aren't given here. A pair of members is compared in the methods that have both. The methods disagree on it if two put it in opposite orders, each by more than any stated margin, and it's otherwise too close to tell if one is within that margin. Signs are counted likewise. A percentage is null where the mean size is within the margin. Agreement between methods doesn't show that they're right.", "quantities": [{"quantity": "the threshold at 0 K of dissociative attachment, with the electron on what is lost, in eV", "methods_and_checks": ["A threshold is the least energy that an electron has to bring for the parts at rest, with no barrier or resonance calculated, and a negative one means that the step gives out energy. Single points in PySCF, in a triple-zeta basis with diffuse functions (quadruple zeta for CCSD(T)), on ωB97X-D3(BJ) structures, with a shared spin–orbit shift and, unless the value is vertical, zero-point energy. A member may never have been made. Each ion has the lowest form that any start reached. Other isomers weren't searched for, and may lie lower. Thresholds of attachment aren't checked against measurements."], "members": [{"member": "e⁻ + BH3 → BH2 + H⁻ (X = H)", "ωB97M-V": 3.76, "PBE0-D3(BJ)": 3.73, "r²SCAN-D4": 3.6, "B2GP-PLYP-D3(BJ)": 3.9, "CCSD(T)": 3.75}, {"member": "e⁻ + BH2Me → BH2 + CH3⁻ (X = Me)", "ωB97M-V": 4.52, "PBE0-D3(BJ)": 4.49, "r²SCAN-D4": 4.34, "B2GP-PLYP-D3(BJ)": 4.44, "CCSD(T)": 4.41}, {"member": "e⁻ + BH2Et → BH2 + C2H5⁻ (X = Et)", "ωB97M-V": 4.65, "PBE0-D3(BJ)": 4.62, "r²SCAN-D4": 4.46, "B2GP-PLYP-D3(BJ)": 4.58, "CCSD(T)": 4.55}, {"member": "e⁻ + BH2(iPr) → BH2 + iPr⁻ (X = iPr, isopropyl)", "ωB97M-V": 4.51, "PBE0-D3(BJ)": 4.43, "r²SCAN-D4": 4.24, "B2GP-PLYP-D3(BJ)": 4.41, "CCSD(T)": 4.4}, {"member": "e⁻ + BH2(tBu) → BH2 + tBu⁻ (X = tBu, tert-butyl)", "ωB97M-V": 4.25, "PBE0-D3(BJ)": 4.13, "r²SCAN-D4": 3.92, "B2GP-PLYP-D3(BJ)": 4.12, "CCSD(T)": 4.11}, {"member": "e⁻ + BH2(CF3) → BH2 + CF3⁻ (X = CF3, trifluoromethyl)", "ωB97M-V": 2.66, "PBE0-D3(BJ)": 2.73, "r²SCAN-D4": 2.57, "B2GP-PLYP-D3(BJ)": 2.65, "CCSD(T)": 2.65}, {"member": "e⁻ + BH2(vinyl) → BH2 + C2H3⁻ (X = vinyl, vinyl)", "ωB97M-V": 4.37, "PBE0-D3(BJ)": 4.39, "r²SCAN-D4": 4.23, "B2GP-PLYP-D3(BJ)": 4.36, "CCSD(T)": 4.31}, {"member": "e⁻ + BH2Ph → BH2 + Ph⁻ (X = Ph)", "ωB97M-V": 4.07, "PBE0-D3(BJ)": 4.11, "r²SCAN-D4": 3.96, "B2GP-PLYP-D3(BJ)": 4.06, "CCSD(T)": 4.01}, {"member": "e⁻ + BH2(SiH3) → BH2 + SiH3⁻ (X = SiH3, silyl)", "ωB97M-V": 2.27, "PBE0-D3(BJ)": 2.24, "r²SCAN-D4": 2.13, "B2GP-PLYP-D3(BJ)": 2.33, "CCSD(T)": 2.27}, {"member": "e⁻ + BH2(SiMe3) → BH2 + SiMe3⁻ (X = SiMe3, trimethylsilyl)", "ωB97M-V": 2.87, "PBE0-D3(BJ)": 2.87, "r²SCAN-D4": 2.75, "B2GP-PLYP-D3(BJ)": 2.85, "CCSD(T)": 2.8}, {"member": "e⁻ + BH2F → BH2 + F⁻ (X = F)", "ωB97M-V": 3.98, "PBE0-D3(BJ)": 3.89, "r²SCAN-D4": 3.83, "B2GP-PLYP-D3(BJ)": 3.86, "CCSD(T)": 3.92}, {"member": "e⁻ + BH2Br → BH2 + Br⁻ (X = Br)", "ωB97M-V": 1.31, "PBE0-D3(BJ)": 1.28, "r²SCAN-D4": 1.17, "B2GP-PLYP-D3(BJ)": 1.23, "CCSD(T)": 1.26}, {"member": "e⁻ + BH2I → BH2 + I⁻ (X = I)", "ωB97M-V": 0.75, "PBE0-D3(BJ)": 0.75, "r²SCAN-D4": 0.63, "B2GP-PLYP-D3(BJ)": 0.71, "CCSD(T)": 0.71}, {"member": "e⁻ + BH2(NCO) → BH2 + NCO⁻ (X = NCO, isocyanato)", "ωB97M-V": 2.46, "PBE0-D3(BJ)": 2.46, "r²SCAN-D4": 2.38, "B2GP-PLYP-D3(BJ)": 2.36, "CCSD(T)": 2.29}, {"member": "e⁻ + BH2(NH2) → BH2 + NH2⁻ (X = NH2, amido)", "ωB97M-V": 5.44, "PBE0-D3(BJ)": 5.41, "r²SCAN-D4": 5.25, "B2GP-PLYP-D3(BJ)": 5.32, "CCSD(T)": 5.29}, {"member": "e⁻ + BH2(NHMe) → BH2 + NHMe⁻ (X = NHMe, methylamido)", "ωB97M-V": 5.52, "PBE0-D3(BJ)": 5.47, "r²SCAN-D4": 5.3, "B2GP-PLYP-D3(BJ)": 5.43, "CCSD(T)": 5.42}, {"member": "e⁻ + BH2(NHtBu) → BH2 + NHtBu⁻ (X = NHtBu, tert-butylamido)", "ωB97M-V": 5.16, "PBE0-D3(BJ)": 5.12, "r²SCAN-D4": 4.91, "B2GP-PLYP-D3(BJ)": 5.05, "CCSD(T)": 5.03}, {"member": "e⁻ + BH2(NMe2) → BH2 + NMe2⁻ (X = NMe2, dimethylamido)", "ωB97M-V": 5.23, "PBE0-D3(BJ)": 5.12, "r²SCAN-D4": 4.92, "B2GP-PLYP-D3(BJ)": 5.14, "CCSD(T)": 5.17}, {"member": "e⁻ + BH2(NEtMe) → BH2 + NEtMe⁻ (X = NEtMe, ethylmethylamido)", "ωB97M-V": 5.08, "PBE0-D3(BJ)": 4.98, "r²SCAN-D4": 4.77, "B2GP-PLYP-D3(BJ)": 4.98, "CCSD(T)": 5.01}, {"member": "e⁻ + BH2(NEt2) → BH2 + NEt2⁻ (X = NEt2, diethylamido)", "ωB97M-V": 4.97, "PBE0-D3(BJ)": 4.87, "r²SCAN-D4": 4.65, "B2GP-PLYP-D3(BJ)": 4.87, "CCSD(T)": 4.89}, {"member": "e⁻ + BH2(NiPr2) → BH2 + NiPr2⁻ (X = NiPr2, diisopropylamido)", "ωB97M-V": 4.89, "PBE0-D3(BJ)": 4.8, "r²SCAN-D4": 4.57, "B2GP-PLYP-D3(BJ)": 4.78, "CCSD(T)": 4.77}, {"member": "e⁻ + BH2(OH) → BH2 + OH⁻ (X = OH, hydroxo)", "ωB97M-V": 4.82, "PBE0-D3(BJ)": 4.76, "r²SCAN-D4": 4.64, "B2GP-PLYP-D3(BJ)": 4.67, "CCSD(T)": 4.69}, {"member": "e⁻ + BH2(OMe) → BH2 + OCH3⁻ (X = OMe, methoxo)", "ωB97M-V": 4.55, "PBE0-D3(BJ)": 4.42, "r²SCAN-D4": 4.29, "B2GP-PLYP-D3(BJ)": 4.46, "CCSD(T)": 4.49}, {"member": "e⁻ + BH2(OEt) → BH2 + OEt⁻ (X = OEt, ethoxo)", "ωB97M-V": 4.45, "PBE0-D3(BJ)": 4.31, "r²SCAN-D4": 4.16, "B2GP-PLYP-D3(BJ)": 4.35, "CCSD(T)": 4.37}, {"member": "e⁻ + BH2(OiPr) → BH2 + OiPr⁻ (X = OiPr, isopropoxo)", "ωB97M-V": 4.37, "PBE0-D3(BJ)": 4.25, "r²SCAN-D4": 4.08, "B2GP-PLYP-D3(BJ)": 4.26, "CCSD(T)": 4.28}, {"member": "e⁻ + BH2(OtBu) → BH2 + OtBu⁻ (X = OtBu, tert-butoxo)", "ωB97M-V": 4.28, "PBE0-D3(BJ)": 4.17, "r²SCAN-D4": 4.0, "B2GP-PLYP-D3(BJ)": 4.17, "CCSD(T)": 4.17}, {"member": "e⁻ + BH2(OSiMe3) → BH2 + OSiMe3⁻ (X = OSiMe3, trimethylsiloxo)", "ωB97M-V": 3.68, "PBE0-D3(BJ)": 3.63, "r²SCAN-D4": 3.46, "B2GP-PLYP-D3(BJ)": 3.57, "CCSD(T)": 3.54}, {"member": "e⁻ + BH2(SMe) → BH2 + SMe⁻ (X = SMe, methanethiolato)", "ωB97M-V": 3.01, "PBE0-D3(BJ)": 3.03, "r²SCAN-D4": 2.93, "B2GP-PLYP-D3(BJ)": 2.95, "CCSD(T)": 2.95}], "agreement": {"margin": 0.05, "all methods": {"on_each_member's_sign": {"agree": 28, "disagree": 0}, "on_each_pair's_order": {"agree": 359, "disagree": 3, "too_close_to_tell": 16}}, "PBE0-D3(BJ) against ωB97M-V": {"on_each_member's_sign": {"agree": 28, "disagree": 0}, "on_each_pair's_order": {"agree": 367, "disagree": 1, "too_close_to_tell": 10}, "mean_difference": -0.0507, "mean_absolute_difference_as_percent_of_the_mean_size": 1.5, "mean_absolute_difference_in_changes_between_members_as_percent_of_their_mean_size": 4.8}, "r²SCAN-D4 against ωB97M-V": {"on_each_member's_sign": {"agree": 28, "disagree": 0}, "on_each_pair's_order": {"agree": 365, "disagree": 2, "too_close_to_tell": 11}, "mean_difference": -0.205, "mean_absolute_difference_as_percent_of_the_mean_size": 5.1, "mean_absolute_difference_in_changes_between_members_as_percent_of_their_mean_size": 7.2}, "B2GP-PLYP-D3(BJ) against ωB97M-V": {"on_each_member's_sign": {"agree": 28, "disagree": 0}, "on_each_pair's_order": {"agree": 369, "disagree": 0, "too_close_to_tell": 9}, "mean_difference": -0.0721, "mean_absolute_difference_as_percent_of_the_mean_size": 2.2, "mean_absolute_difference_in_changes_between_members_as_percent_of_their_mean_size": 4.7}, "CCSD(T) against ωB97M-V": {"on_each_member's_sign": {"agree": 28, "disagree": 0}, "on_each_pair's_order": {"agree": 369, "disagree": 0, "too_close_to_tell": 9}, "mean_difference": -0.0846, "mean_absolute_difference_as_percent_of_the_mean_size": 2.1, "mean_absolute_difference_in_changes_between_members_as_percent_of_their_mean_size": 3.8}}}, {"quantity": "the threshold at 0 K of dissociative ionisation, in eV", "methods_and_checks": ["A threshold is the least energy that an electron has to bring for the parts at rest, with no barrier or resonance calculated, and a negative one means that the step gives out energy. Single points in PySCF, in a triple-zeta basis with diffuse functions (quadruple zeta for CCSD(T)), on ωB97X-D3(BJ) structures, with a shared spin–orbit shift and, unless the value is vertical, zero-point energy. A member may never have been made. Each ion has the lowest form that any start reached. Other isomers weren't searched for, and may lie lower. The check that follows covers only the members that are marked as within it. On 16 measured thresholds of dissociative ionisation (of halomethanes, three hydrides and three carbonyls), ωB97M-V is off by a mean of 0.25 eV (2.1%), which passes the limit of 3% that was set beforehand, as do its trends."], "members": [{"member": "e⁻ + BH3 → BH2⁺ + H + 2 e⁻ (X = H)", "ωB97M-V": 12.68, "PBE0-D3(BJ)": 12.74, "r²SCAN-D4": 12.83, "B2GP-PLYP-D3(BJ)": 12.61, "CCSD(T)": 12.69}, {"member": "e⁻ + BH2Me → BH2⁺ + CH3 + 2 e⁻ (X = Me)", "ωB97M-V": 12.73, "PBE0-D3(BJ)": 12.85, "r²SCAN-D4": 12.75, "B2GP-PLYP-D3(BJ)": 12.6, "CCSD(T)": 12.67}, {"member": "e⁻ + BH2Et → BH2⁺ + C2H5 + 2 e⁻ (X = Et)", "ωB97M-V": 12.57, "PBE0-D3(BJ)": 12.66, "r²SCAN-D4": 12.57, "B2GP-PLYP-D3(BJ)": 12.45, "CCSD(T)": 12.54}, {"member": "e⁻ + BH2(iPr) → BH2⁺ + iPr + 2 e⁻ (X = iPr, isopropyl)", "ωB97M-V": 12.38, "PBE0-D3(BJ)": 12.45, "r²SCAN-D4": 12.36, "B2GP-PLYP-D3(BJ)": 12.27, "CCSD(T)": 12.39}, {"member": "e⁻ + BH2(tBu) → BH2⁺ + tBu + 2 e⁻ (X = tBu, tert-butyl)", "ωB97M-V": 12.27, "PBE0-D3(BJ)": 12.31, "r²SCAN-D4": 12.23, "B2GP-PLYP-D3(BJ)": 12.18, "CCSD(T)": 12.31}, {"member": "e⁻ + BH2(CF3) → BH2⁺ + CF3 + 2 e⁻ (X = CF3, trifluoromethyl)", "ωB97M-V": 12.66, "PBE0-D3(BJ)": 12.65, "r²SCAN-D4": 12.62, "B2GP-PLYP-D3(BJ)": 12.52, "CCSD(T)": 12.63}, {"member": "e⁻ + BH2(vinyl) → BH2⁺ + C2H3 + 2 e⁻ (X = vinyl, vinyl)", "ωB97M-V": 13.22, "PBE0-D3(BJ)": 13.34, "r²SCAN-D4": 13.24, "B2GP-PLYP-D3(BJ)": 13.17, "CCSD(T)": 13.2}, {"member": "e⁻ + BH2Ph → BH2⁺ + Ph + 2 e⁻ (X = Ph)", "ωB97M-V": 13.36, "PBE0-D3(BJ)": 13.45, "r²SCAN-D4": 13.36, "B2GP-PLYP-D3(BJ)": 13.33, "CCSD(T)": 13.35}, {"member": "e⁻ + BH2(SiH3) → BH2⁺ + SiH3 + 2 e⁻ (X = SiH3, silyl)", "ωB97M-V": 11.88, "PBE0-D3(BJ)": 11.99, "r²SCAN-D4": 11.95, "B2GP-PLYP-D3(BJ)": 11.78, "CCSD(T)": 11.86}, {"member": "e⁻ + BH2(SiMe3) → BH2⁺ + SiMe3 + 2 e⁻ (X = SiMe3, trimethylsilyl)", "ωB97M-V": 11.95, "PBE0-D3(BJ)": 12.01, "r²SCAN-D4": 11.98, "B2GP-PLYP-D3(BJ)": 11.83, "CCSD(T)": 11.93}, {"member": "e⁻ + BH2F → BH2⁺ + F + 2 e⁻ (X = F)", "ωB97M-V": 15.47, "PBE0-D3(BJ)": 15.54, "r²SCAN-D4": 15.66, "B2GP-PLYP-D3(BJ)": 15.42, "CCSD(T)": 15.48}, {"member": "e⁻ + BH2Br → BH2⁺ + Br + 2 e⁻ (X = Br)", "ωB97M-V": 12.7, "PBE0-D3(BJ)": 12.97, "r²SCAN-D4": 13.04, "B2GP-PLYP-D3(BJ)": 12.67, "CCSD(T)": 12.73}, {"member": "e⁻ + BH2I → BH2⁺ + I + 2 e⁻ (X = I)", "ωB97M-V": 11.83, "PBE0-D3(BJ)": 12.15, "r²SCAN-D4": 12.18, "B2GP-PLYP-D3(BJ)": 11.83, "CCSD(T)": 11.87}, {"member": "e⁻ + BH2(NCO) → BH2⁺ + NCO + 2 e⁻ (X = NCO, isocyanato)", "ωB97M-V": 14.1, "PBE0-D3(BJ)": 14.3, "r²SCAN-D4": 14.27, "B2GP-PLYP-D3(BJ)": 14.16, "CCSD(T)": 14.09}, {"member": "e⁻ + BH2(NH2) → BH2⁺ + NH2 + 2 e⁻ (X = NH2, amido)", "ωB97M-V": 14.27, "PBE0-D3(BJ)": 14.38, "r²SCAN-D4": 14.33, "B2GP-PLYP-D3(BJ)": 14.17, "CCSD(T)": 14.22}, {"member": "e⁻ + BH2(NHMe) → BH2⁺ + NHMe + 2 e⁻ (X = NHMe, methylamido)", "ωB97M-V": 14.07, "PBE0-D3(BJ)": 14.17, "r²SCAN-D4": 14.1, "B2GP-PLYP-D3(BJ)": 14.0, "CCSD(T)": 14.07}, {"member": "e⁻ + BH2(NHtBu) → BH2⁺ + NHtBu + 2 e⁻ (X = NHtBu, tert-butylamido)", "ωB97M-V": 14.06, "PBE0-D3(BJ)": 14.15, "r²SCAN-D4": 14.09, "B2GP-PLYP-D3(BJ)": 13.99, "CCSD(T)": 14.05}, {"member": "e⁻ + BH2(NMe2) → BH2⁺ + NMe2 + 2 e⁻ (X = NMe2, dimethylamido)", "ωB97M-V": 13.85, "PBE0-D3(BJ)": 13.94, "r²SCAN-D4": 13.87, "B2GP-PLYP-D3(BJ)": 13.81, "CCSD(T)": 13.89}, {"member": "e⁻ + BH2(NEtMe) → BH2⁺ + NEtMe + 2 e⁻ (X = NEtMe, ethylmethylamido)", "ωB97M-V": 13.81, "PBE0-D3(BJ)": 13.9, "r²SCAN-D4": 13.82, "B2GP-PLYP-D3(BJ)": 13.76, "CCSD(T)": 13.85}, {"member": "e⁻ + BH2(NEt2) → BH2⁺ + NEt2 + 2 e⁻ (X = NEt2, diethylamido)", "ωB97M-V": 13.79, "PBE0-D3(BJ)": 13.87, "r²SCAN-D4": 13.79, "B2GP-PLYP-D3(BJ)": 13.75, "CCSD(T)": 13.84}, {"member": "e⁻ + BH2(NiPr2) → BH2⁺ + NiPr2 + 2 e⁻ (X = NiPr2, diisopropylamido)", "ωB97M-V": 13.79, "PBE0-D3(BJ)": 13.86, "r²SCAN-D4": 13.77, "B2GP-PLYP-D3(BJ)": 13.72, "CCSD(T)": 13.8}, {"member": "e⁻ + BH2(OH) → BH2⁺ + OH + 2 e⁻ (X = OH, hydroxo)", "ωB97M-V": 14.68, "PBE0-D3(BJ)": 14.77, "r²SCAN-D4": 14.8, "B2GP-PLYP-D3(BJ)": 14.62, "CCSD(T)": 14.69}, {"member": "e⁻ + BH2(OMe) → BH2⁺ + OCH3 + 2 e⁻ (X = OMe, methoxo)", "ωB97M-V": 14.17, "PBE0-D3(BJ)": 14.22, "r²SCAN-D4": 14.22, "B2GP-PLYP-D3(BJ)": 14.16, "CCSD(T)": 14.24}, {"member": "e⁻ + BH2(OEt) → BH2⁺ + OEt + 2 e⁻ (X = OEt, ethoxo)", "note": "OEt keeps 1 imaginary mode, of up to 64i cm⁻¹, which pushing the atoms that way didn't remove.", "ωB97M-V": 14.15, "PBE0-D3(BJ)": 14.2, "r²SCAN-D4": 14.2, "B2GP-PLYP-D3(BJ)": 14.16, "CCSD(T)": 14.24}, {"member": "e⁻ + BH2(OiPr) → BH2⁺ + OiPr + 2 e⁻ (X = OiPr, isopropoxo)", "ωB97M-V": 14.25, "PBE0-D3(BJ)": 14.3, "r²SCAN-D4": 14.3, "B2GP-PLYP-D3(BJ)": 14.25, "CCSD(T)": 14.32}, {"member": "e⁻ + BH2(OtBu) → BH2⁺ + OtBu + 2 e⁻ (X = OtBu, tert-butoxo)", "ωB97M-V": 14.22, "PBE0-D3(BJ)": 14.26, "r²SCAN-D4": 14.26, "B2GP-PLYP-D3(BJ)": 14.2, "CCSD(T)": 14.27}, {"member": "e⁻ + BH2(OSiMe3) → BH2⁺ + OSiMe3 + 2 e⁻ (X = OSiMe3, trimethylsiloxo)", "ωB97M-V": 14.74, "PBE0-D3(BJ)": 14.79, "r²SCAN-D4": 14.78, "B2GP-PLYP-D3(BJ)": 14.74, "CCSD(T)": 14.8}, {"member": "e⁻ + BH2(SMe) → BH2⁺ + SMe + 2 e⁻ (X = SMe, methanethiolato)", "ωB97M-V": 12.97, "PBE0-D3(BJ)": 13.15, "r²SCAN-D4": 13.17, "B2GP-PLYP-D3(BJ)": 12.88, "CCSD(T)": 12.97}], "agreement": {"margin": 0.05, "all methods": {"on_each_member's_sign": {"agree": 28, "disagree": 0}, "on_each_pair's_order": {"agree": 342, "disagree": 5, "too_close_to_tell": 31}}, "PBE0-D3(BJ) against ωB97M-V": {"on_each_member's_sign": {"agree": 28, "disagree": 0}, "on_each_pair's_order": {"agree": 349, "disagree": 2, "too_close_to_tell": 27}, "mean_difference": 0.0982, "mean_absolute_difference_as_percent_of_the_mean_size": 0.7, "mean_absolute_difference_in_changes_between_members_as_percent_of_their_mean_size": 6.2}, "r²SCAN-D4 against ωB97M-V": {"on_each_member's_sign": {"agree": 28, "disagree": 0}, "on_each_pair's_order": {"agree": 351, "disagree": 1, "too_close_to_tell": 26}, "mean_difference": 0.0686, "mean_absolute_difference_as_percent_of_the_mean_size": 0.6, "mean_absolute_difference_in_changes_between_members_as_percent_of_their_mean_size": 9.3}, "B2GP-PLYP-D3(BJ) against ωB97M-V": {"on_each_member's_sign": {"agree": 28, "disagree": 0}, "on_each_pair's_order": {"agree": 351, "disagree": 0, "too_close_to_tell": 27}, "mean_difference": -0.0568, "mean_absolute_difference_as_percent_of_the_mean_size": 0.5, "mean_absolute_difference_in_changes_between_members_as_percent_of_their_mean_size": 5.0}, "CCSD(T) against ωB97M-V": {"on_each_member's_sign": {"agree": 28, "disagree": 0}, "on_each_pair's_order": {"agree": 354, "disagree": 0, "too_close_to_tell": 24}, "mean_difference": 0.0132, "mean_absolute_difference_as_percent_of_the_mean_size": 0.2, "mean_absolute_difference_in_changes_between_members_as_percent_of_their_mean_size": 3.9}}}, {"quantity": "the threshold at 0 K of dissociative attachment, with the electron on what remains, in eV", "methods_and_checks": ["A threshold is the least energy that an electron has to bring for the parts at rest, with no barrier or resonance calculated, and a negative one means that the step gives out energy. Single points in PySCF, in a triple-zeta basis with diffuse functions (quadruple zeta for CCSD(T)), on ωB97X-D3(BJ) structures, with a shared spin–orbit shift and, unless the value is vertical, zero-point energy. A member may never have been made. Each ion has the lowest form that any start reached. Other isomers weren't searched for, and may lie lower. Thresholds of attachment aren't checked against measurements."], "members": [{"member": "e⁻ + BH3 → BH2⁻ + H (X = H)", "note": "The singlet of BH2⁻ lies too close to its triplet to be sure of its spin.", "ωB97M-V": 4.25, "PBE0-D3(BJ)": 3.91, "r²SCAN-D4": 3.8, "B2GP-PLYP-D3(BJ)": 4.26, "CCSD(T)": 4.22}, {"member": "e⁻ + BH2Me → BH2⁻ + CH3 (X = Me)", "note": "The singlet of BH2⁻ lies too close to its triplet to be sure of its spin.", "ωB97M-V": 4.3, "PBE0-D3(BJ)": 4.02, "r²SCAN-D4": 3.72, "B2GP-PLYP-D3(BJ)": 4.25, "CCSD(T)": 4.2}, {"member": "e⁻ + BH2Et → BH2⁻ + C2H5 (X = Et)", "note": "The singlet of BH2⁻ lies too close to its triplet to be sure of its spin.", "ωB97M-V": 4.14, "PBE0-D3(BJ)": 3.83, "r²SCAN-D4": 3.53, "B2GP-PLYP-D3(BJ)": 4.1, "CCSD(T)": 4.07}, {"member": "e⁻ + BH2(iPr) → BH2⁻ + iPr (X = iPr, isopropyl)", "note": "The singlet of BH2⁻ lies too close to its triplet to be sure of its spin.", "ωB97M-V": 3.95, "PBE0-D3(BJ)": 3.62, "r²SCAN-D4": 3.33, "B2GP-PLYP-D3(BJ)": 3.92, "CCSD(T)": 3.92}, {"member": "e⁻ + BH2(tBu) → BH2⁻ + tBu (X = tBu, tert-butyl)", "note": "The singlet of BH2⁻ lies too close to its triplet to be sure of its spin.", "ωB97M-V": 3.85, "PBE0-D3(BJ)": 3.48, "r²SCAN-D4": 3.2, "B2GP-PLYP-D3(BJ)": 3.83, "CCSD(T)": 3.84}, {"member": "e⁻ + BH2(CF3) → BH2⁻ + CF3 (X = CF3, trifluoromethyl)", "note": "The singlet of BH2⁻ lies too close to its triplet to be sure of its spin.", "ωB97M-V": 4.23, "PBE0-D3(BJ)": 3.82, "r²SCAN-D4": 3.59, "B2GP-PLYP-D3(BJ)": 4.16, "CCSD(T)": 4.16}, {"member": "e⁻ + BH2(vinyl) → BH2⁻ + C2H3 (X = vinyl, vinyl)", "note": "The singlet of BH2⁻ lies too close to its triplet to be sure of its spin.", "ωB97M-V": 4.8, "PBE0-D3(BJ)": 4.5, "r²SCAN-D4": 4.21, "B2GP-PLYP-D3(BJ)": 4.82, "CCSD(T)": 4.72}, {"member": "e⁻ + BH2Ph → BH2⁻ + Ph (X = Ph)", "note": "The singlet of BH2⁻ lies too close to its triplet to be sure of its spin.", "ωB97M-V": 4.93, "PBE0-D3(BJ)": 4.62, "r²SCAN-D4": 4.33, "B2GP-PLYP-D3(BJ)": 4.98, "CCSD(T)": 4.87}, {"member": "e⁻ + BH2(SiH3) → BH2⁻ + SiH3 (X = SiH3, silyl)", "note": "The singlet of BH2⁻ lies too close to its triplet to be sure of its spin.", "ωB97M-V": 3.45, "PBE0-D3(BJ)": 3.15, "r²SCAN-D4": 2.91, "B2GP-PLYP-D3(BJ)": 3.42, "CCSD(T)": 3.39}, {"member": "e⁻ + BH2(SiMe3) → BH2⁻ + SiMe3 (X = SiMe3, trimethylsilyl)", "note": "The singlet of BH2⁻ lies too close to its triplet to be sure of its spin.", "ωB97M-V": 3.53, "PBE0-D3(BJ)": 3.18, "r²SCAN-D4": 2.95, "B2GP-PLYP-D3(BJ)": 3.47, "CCSD(T)": 3.46}, {"member": "e⁻ + BH2F → BH2⁻ + F (X = F)", "note": "The singlet of BH2⁻ lies too close to its triplet to be sure of its spin.", "ωB97M-V": 7.04, "PBE0-D3(BJ)": 6.71, "r²SCAN-D4": 6.63, "B2GP-PLYP-D3(BJ)": 7.07, "CCSD(T)": 7.01}, {"member": "e⁻ + BH2Br → BH2⁻ + Br (X = Br)", "note": "The singlet of BH2⁻ lies too close to its triplet to be sure of its spin.", "ωB97M-V": 4.27, "PBE0-D3(BJ)": 4.14, "r²SCAN-D4": 4.01, "B2GP-PLYP-D3(BJ)": 4.32, "CCSD(T)": 4.26}, {"member": "e⁻ + BH2I → BH2⁻ + I (X = I)", "note": "The singlet of BH2⁻ lies too close to its triplet to be sure of its spin.", "ωB97M-V": 3.4, "PBE0-D3(BJ)": 3.32, "r²SCAN-D4": 3.15, "B2GP-PLYP-D3(BJ)": 3.48, "CCSD(T)": 3.39}, {"member": "e⁻ + BH2(NCO) → BH2⁻ + NCO (X = NCO, isocyanato)", "note": "The singlet of BH2⁻ lies too close to its triplet to be sure of its spin.", "ωB97M-V": 5.67, "PBE0-D3(BJ)": 5.47, "r²SCAN-D4": 5.24, "B2GP-PLYP-D3(BJ)": 5.81, "CCSD(T)": 5.61}, {"member": "e⁻ + BH2(NH2) → BH2⁻ + NH2 (X = NH2, amido)", "note": "The singlet of BH2⁻ lies too close to its triplet to be sure of its spin.", "ωB97M-V": 5.84, "PBE0-D3(BJ)": 5.55, "r²SCAN-D4": 5.29, "B2GP-PLYP-D3(BJ)": 5.82, "CCSD(T)": 5.75}, {"member": "e⁻ + BH2(NHMe) → BH2⁻ + NHMe (X = NHMe, methylamido)", "note": "The singlet of BH2⁻ lies too close to its triplet to be sure of its spin.", "ωB97M-V": 5.64, "PBE0-D3(BJ)": 5.34, "r²SCAN-D4": 5.07, "B2GP-PLYP-D3(BJ)": 5.65, "CCSD(T)": 5.59}, {"member": "e⁻ + BH2(NHtBu) → BH2⁻ + NHtBu (X = NHtBu, tert-butylamido)", "note": "The singlet of BH2⁻ lies too close to its triplet to be sure of its spin.", "ωB97M-V": 5.63, "PBE0-D3(BJ)": 5.32, "r²SCAN-D4": 5.05, "B2GP-PLYP-D3(BJ)": 5.64, "CCSD(T)": 5.58}, {"member": "e⁻ + BH2(NMe2) → BH2⁻ + NMe2 (X = NMe2, dimethylamido)", "note": "The singlet of BH2⁻ lies too close to its triplet to be sure of its spin.", "ωB97M-V": 5.43, "PBE0-D3(BJ)": 5.11, "r²SCAN-D4": 4.84, "B2GP-PLYP-D3(BJ)": 5.46, "CCSD(T)": 5.42}, {"member": "e⁻ + BH2(NEtMe) → BH2⁻ + NEtMe (X = NEtMe, ethylmethylamido)", "note": "The singlet of BH2⁻ lies too close to its triplet to be sure of its spin.", "ωB97M-V": 5.38, "PBE0-D3(BJ)": 5.07, "r²SCAN-D4": 4.79, "B2GP-PLYP-D3(BJ)": 5.41, "CCSD(T)": 5.38}, {"member": "e⁻ + BH2(NEt2) → BH2⁻ + NEt2 (X = NEt2, diethylamido)", "note": "The singlet of BH2⁻ lies too close to its triplet to be sure of its spin.", "ωB97M-V": 5.36, "PBE0-D3(BJ)": 5.04, "r²SCAN-D4": 4.76, "B2GP-PLYP-D3(BJ)": 5.4, "CCSD(T)": 5.36}, {"member": "e⁻ + BH2(NiPr2) → BH2⁻ + NiPr2 (X = NiPr2, diisopropylamido)", "note": "The singlet of BH2⁻ lies too close to its triplet to be sure of its spin.", "ωB97M-V": 5.36, "PBE0-D3(BJ)": 5.03, "r²SCAN-D4": 4.74, "B2GP-PLYP-D3(BJ)": 5.37, "CCSD(T)": 5.33}, {"member": "e⁻ + BH2(OH) → BH2⁻ + OH (X = OH, hydroxo)", "note": "The singlet of BH2⁻ lies too close to its triplet to be sure of its spin.", "ωB97M-V": 6.25, "PBE0-D3(BJ)": 5.94, "r²SCAN-D4": 5.77, "B2GP-PLYP-D3(BJ)": 6.27, "CCSD(T)": 6.21}, {"member": "e⁻ + BH2(OMe) → BH2⁻ + OCH3 (X = OMe, methoxo)", "note": "The singlet of BH2⁻ lies too close to its triplet to be sure of its spin.", "ωB97M-V": 5.74, "PBE0-D3(BJ)": 5.39, "r²SCAN-D4": 5.19, "B2GP-PLYP-D3(BJ)": 5.81, "CCSD(T)": 5.77}, {"member": "e⁻ + BH2(OEt) → BH2⁻ + OEt (X = OEt, ethoxo)", "note": "The singlet of BH2⁻ lies too close to its triplet to be sure of its spin. OEt keeps 1 imaginary mode, of up to 64i cm⁻¹, which pushing the atoms that way didn't remove.", "ωB97M-V": 5.72, "PBE0-D3(BJ)": 5.37, "r²SCAN-D4": 5.17, "B2GP-PLYP-D3(BJ)": 5.81, "CCSD(T)": 5.77}, {"member": "e⁻ + BH2(OiPr) → BH2⁻ + OiPr (X = OiPr, isopropoxo)", "note": "The singlet of BH2⁻ lies too close to its triplet to be sure of its spin.", "ωB97M-V": 5.82, "PBE0-D3(BJ)": 5.47, "r²SCAN-D4": 5.27, "B2GP-PLYP-D3(BJ)": 5.89, "CCSD(T)": 5.85}, {"member": "e⁻ + BH2(OtBu) → BH2⁻ + OtBu (X = OtBu, tert-butoxo)", "note": "The singlet of BH2⁻ lies too close to its triplet to be sure of its spin.", "ωB97M-V": 5.79, "PBE0-D3(BJ)": 5.43, "r²SCAN-D4": 5.22, "B2GP-PLYP-D3(BJ)": 5.85, "CCSD(T)": 5.8}, {"member": "e⁻ + BH2(OSiMe3) → BH2⁻ + OSiMe3 (X = OSiMe3, trimethylsiloxo)", "note": "The singlet of BH2⁻ lies too close to its triplet to be sure of its spin.", "ωB97M-V": 6.31, "PBE0-D3(BJ)": 5.96, "r²SCAN-D4": 5.75, "B2GP-PLYP-D3(BJ)": 6.39, "CCSD(T)": 6.33}, {"member": "e⁻ + BH2(SMe) → BH2⁻ + SMe (X = SMe, methanethiolato)", "note": "The singlet of BH2⁻ lies too close to its triplet to be sure of its spin.", "ωB97M-V": 4.54, "PBE0-D3(BJ)": 4.32, "r²SCAN-D4": 4.14, "B2GP-PLYP-D3(BJ)": 4.53, "CCSD(T)": 4.49}], "agreement": {"margin": 0.05, "all methods": {"on_each_member's_sign": {"agree": 28, "disagree": 0}, "on_each_pair's_order": {"agree": 343, "disagree": 5, "too_close_to_tell": 30}}, "PBE0-D3(BJ) against ωB97M-V": {"on_each_member's_sign": {"agree": 28, "disagree": 0}, "on_each_pair's_order": {"agree": 349, "disagree": 2, "too_close_to_tell": 27}, "mean_difference": -0.304, "mean_absolute_difference_as_percent_of_the_mean_size": 6.1, "mean_absolute_difference_in_changes_between_members_as_percent_of_their_mean_size": 6.2}, "r²SCAN-D4 against ωB97M-V": {"on_each_member's_sign": {"agree": 28, "disagree": 0}, "on_each_pair's_order": {"agree": 350, "disagree": 1, "too_close_to_tell": 27}, "mean_difference": -0.535, "mean_absolute_difference_as_percent_of_the_mean_size": 10.6, "mean_absolute_difference_in_changes_between_members_as_percent_of_their_mean_size": 9.4}, "B2GP-PLYP-D3(BJ) against ωB97M-V": {"on_each_member's_sign": {"agree": 28, "disagree": 0}, "on_each_pair's_order": {"agree": 351, "disagree": 0, "too_close_to_tell": 27}, "mean_difference": 0.0204, "mean_absolute_difference_as_percent_of_the_mean_size": 0.9, "mean_absolute_difference_in_changes_between_members_as_percent_of_their_mean_size": 5.2}, "CCSD(T) against ωB97M-V": {"on_each_member's_sign": {"agree": 28, "disagree": 0}, "on_each_pair's_order": {"agree": 355, "disagree": 0, "too_close_to_tell": 23}, "mean_difference": -0.0311, "mean_absolute_difference_as_percent_of_the_mean_size": 0.8, "mean_absolute_difference_in_changes_between_members_as_percent_of_their_mean_size": 4.1}}}]}